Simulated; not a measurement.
{"formula": "RbSbBrF3", "space_group": "P-1", "property": "point defect", "of": {"defect": "F on Br's site"}, "method": {"name": "r²SCAN supercell at one k-point, searched from several starting structures in PBEsol, corrected for its size, and set against HSE06's band edges", "program": "VASP 6.6.1, with our DFT code for the band edges and the permittivity, and pydefect 0.10.1 for the correction"}, "notes": ["Charges from +2 to −2 were calculated, in a supercell of 48 atoms whose images lie 9.8 Å apart. There, at one mean-value k-point, away from Γ, VASP relaxed 17 defect structures with PBEsol, and then, with r²SCAN, the best at each charge that the defect held. A relaxation stops, often at its first step in the second functional, once it is predicted to gain under 4 meV more in the first or 8 meV in the second, and that gain is counted. One that runs out of steps may have up to 50 meV left. The size correction (after Kumagai and Oba) uses a static permittivity of 5.6 to 10.1 by axis.", "The band edges are HSE06's, by our DFT code, 4.8 eV apart. Aligned by the mean electrostatic potential, HSE06's valence-band top lies 0.40 eV below r²SCAN's, and its conduction-band bottom 0.19 eV above r²SCAN's, whose gap is 4.18 eV with the supercell's settings. These values leave out spin–orbit coupling, which narrows the ground state's gap by 0.08 eV. Unless it is said below, a deep level stays put while those edges move, so its depth changes by that edge's shift.", "An electron that might trap itself beside it wasn't sought. Only the nearest neighbours are listed, so longer bonds may be left out.", "The remaining notes are on the crystal's structure and ground state.", "The gap of a halide in r²SCAN is typically 25 to 35% too narrow, by our tests."], "caution": "Some of these results are doubtful; see the notes after them.", "values": {"stable_charges": null, "transition_levels": null, "formation_energy_with_fermi_level_at_valence_band_top_eV": null, "formation_energy_with_fermi_level_in_mid_gap_eV": null}, "structure": {"cell": {"a": 4.494, "b": 7.7, "c": 8.97, "alpha": 110.45, "beta": 100.04, "gamma": 104.07}, "sites": [["Rb", "2i", 0.0148, 0.189, 0.3504], ["Sb", "2i", 0.314, 0.6608, 0.2078], ["Br", "2i", 0.437, 0.2675, 0.0714], ["F", "2i", 0.2209, 0.2584, 0.6988], ["F", "2i", 0.305, 0.6232, 0.415], ["F", "2i", 0.3962, 0.9446, 0.3189]], "relaxed_in": "r²SCAN", "starting_structure": "a measured one from the Crystallography Open Database"}, "ground_state": {"method": "r²SCAN", "program": "our DFT code", "energy_above_hull_meV_per_atom": 0, "magnetic_order": "none"}, "notes_on_the_results": {"notes": ["The defect's levels aren't settled, since at a charge of −2 the whole cell rearranged. Started from the same rearrangement, the perfect supercell gains nothing that matters in PBEsol, so the rearrangement is the defect's own, and reaches too far for this cell.", "The study goes on without counting those runs of the defect, so none of the numbers below is settled. That leaves no calculated state at a charge of −2, though one there may be stable. It may lie far lower, so any formation energy below may be far too high, and any charge beyond those that were calculated is a guess. As the Fermi level rises through the gap, the defect's charge goes from +1 to 0. (+1/0) lies 1.01 eV above the valence-band top and 3.77 eV below the conduction-band bottom: its hole traps itself on and around one Sb (one with 2 Br and 3 F neighbours). That comes from the closed shell's own orbital, counted from the band edge, which avoids the self-interaction that spreads such a carrier. This level moves with that edge, so HSE06's shift is no part of its depth. In our tests a carrier that spreads this far over its neighbours came out 0.2 to 0.3 eV too deep in a cell of the usual size. This study doesn't try the perfect crystal, which may trap a hole as deeply by itself.", "At a charge of 0, it has 2 Sb at 2.30 Å and 4 F at 2.67 to 3.20 Å, where Br had 2 Sb at 3.07 Å, 4 F at 3.29 to 3.61 Å and 3 Rb at 3.52 to 3.92 Å (of which 3 Rb are now 4.18 to 4.33 Å away), and lies 0.9 Å off the site. At a charge of +1 the defect has the trapped hole. 32% of its orbital is on one Sb, with 45% in all on two Br and 15% in all on two F nearby. The Sb's 3 bonds to F, of 1.97 Å, shorten by 0.03 Å, and its 2 bonds to Br, of 3.06 Å, shorten by 0.32 Å. The Sb moves 0.22 Å relative to those neighbours.", "Formation energy, not settled: 0.44 eV with the Fermi level in mid-gap (−0.57 eV at the valence-band top and 0.44 eV at the conduction-band bottom), under the conditions of growth that favour the defect most, with chemical potentials, counted from the elements at 0 K, of −3.31 eV for F and −1.08 eV for Br, in equilibrium with solid RbSbF₄ (structure by analogy). Under the conditions that favour it least, it costs 0.10 eV more. Where the energy is below zero, the defect would form until it had moved the Fermi level.", "At a charge of +1 the defect can capture an electron from the conduction-band bottom, which frees 3.77 eV. Its luminescence isn't settled, since its levels aren't, so these numbers are only for information. The atoms then move, by 6.9 amu^½ Å in mass-weighted distance, and give 1.18 eV to phonons, so the emission peaks at 2.59 eV. Of that relaxation, 0.38 eV is the correction for the cell's size, mostly for the ions' polarisation beyond it. The motion and its forces are only those within the cell. By the forces that set off that motion, the phonons' mean energy is 36 meV, and so the Huang–Rhys factor is 32. That makes the band 0.49 eV wide at half its height in the cold, and 0.63 eV at 300 K. The two states' parabolas cross 1.4 eV up, which is the classical barrier to capture without light. Any error in HSE06's gap passes into these energies.", "At a charge of −2 at least one starting structure didn't settle, or rearranged the whole cell, and is left out.", "These further numbers aren't settled. A state at a charge of +2 isn't counted, since this method can't put a further, loosely held hole on the same footing as the trapped first one. A state at a charge of −2 isn't counted, since the whole cell rearranged. If they are counted, then by r²SCAN's own states, at +2, +1, 0 and −2, without the trapped one, (+2/+1) lies 0.41 eV above the valence-band top, and (0/−2) lies 1.22 eV below the conduction-band bottom."], "on_the_method": {"known_error": "This sort of defect wasn't checked systematically, but donors' levels deeper than 0.1 eV were 0.4 eV from measured ones on average, and anion vacancies' 0.6 eV; formation energies were 0.5 eV off for Schottky and Frenkel pairs, nearly all in halides, and a like calculation of neutral oxygen vacancies was 0.8 eV off."}}, "run_times": {"this_property": ["Our DFT code, r²SCAN single point (12 atoms, 45 k-points): 10 s on 4 vCPUs (Intel Xeon).", "Our DFT code, r²SCAN single point (12 atoms, 168 k-points): 9 s on 16 vCPUs (AMD EPYC).", "Our DFT code, HSE06 single point with band energies (12 atoms, 24 k-points, bands at 5 k-points): 96 s on 16 vCPUs (AMD EPYC).", "Our DFT code, r²SCAN single point with band energies (12 atoms, 84 k-points, bands at 4 k-points): 15 s on 4 vCPUs (Intel Xeon).", "Our DFT code, r²SCAN DFPT Γ-point phonons, permittivity and Born charges with their ground state (12 atoms, 45 k-points, further k-points of its own for the field's response): 31 s on 16 vCPUs (AMD EPYC).", "pydefect, finite-size charge corrections, 18 runs: 2 to 5 s each on 4 vCPUs (AMD EPYC), summing to 48 s.", "Its runs, timed or not, include those on the perfect crystal, and any on an element, but not those behind its hull of competing phases."]}}